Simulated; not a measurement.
{"film": "amorphous InGaZnO₄", "defect": "one F in place of an O", "series": "F atoms in place of O in amorphous InGaZnO₄, from site to site", "method": "Plane-wave PAW DFT in our DFT code, at the one k-point (¼, ¼, ¼) and at the film's own fixed lattice. r²SCAN found the structures, with the middle of a smooth cutoff at 330 eV in the searches and then at 540 eV. HSE06, DD-PBE0 and HISS are single points at those structures, at 510 eV. DD-PBE0 has 1/ε∞ = 0.276 of exact exchange, by the film's calculated ε∞, and HISS is a double range-separated hybrid. An even number of electrons was relaxed without spin, and then tested for a lower magnetic state in r²SCAN, but not in the hybrids. \"HSE06, relaxed\" is no single point, but has each structure converged again in HSE06. At each charge DFT relaxed starting structures about the site. Where a first round of those gave a form of the wanted sort, with an even number of electrons, a learned potential proposed more. The lowest form of that sort was taken, which needn't be the lowest in the cell. Where hops were searched, it then settled, step by step, into any lower minimum that it reaches with its charge kept, either over less than 0.2 eV or, if that minimum is no hop away, by a way no higher than its lowest hop. The film wasn't annealed about it. At +1 it's the ion F⁻ at the chosen O's site, or within 2.5 Å of it. At −1, r²SCAN searched for a form that traps two further electrons on metals, of which one lies within 4.2 Å of that site or of the ion. Where there is none, or the level (+1/−1) lies over the conduction edge, it's a shallow donor as far as this search shows, and any such trap is at most metastable. Its starts had the ion at or beside its site, so that form and level are for an ion that has had no time to diffuse away. Parting into a neutral vacancy and a distant ion is often lower, and is estimated apart, where both were calculated. That adds the vacancy's formation energy to that of the added ion that is its cell's lowest in r²SCAN, with no interaction or barrier. Charge 0 wasn't searched, since all three traps of one electron that we tested gave it to the band in a larger cell. A formation energy has the Fermi level at the same method's conduction edge, counts F from ½F₂ and O from ½O₂ at rest, and has Kumagai and Oba's correction for a charge's images. A level (q/q′) is the Fermi level at which those charges' lowest forms tie. Unless they say otherwise, levels are counted from the same method's conduction edge in the perfect cell, with its atoms at rest, so a positive one is in the band. The valence edge is that cell's highest filled level, and a level under it means that the holes would rather be in the band. Two charges' forms may lie at different places, and what is calculated from both then includes the energy of that move. The edges are from a 2×2×2 mesh through Γ. Electrons that spread over more than a quarter of the atoms are the band's, and give no value. Atoms' charges and spins, lengths and harmonic wavenumbers are r²SCAN's, the last with all but the defect's own atoms held. A free energy adds the ideal gases, those atoms' modes and an O₂'s spin states, less the chosen O's three modes for each O of the film that those atoms include or replace, and no other change in the film's vibrations or edges. To see whether the glass itself had relaxed, each of r²SCAN's forms was undone and relaxed, which can miss a gain. A form one hop away wasn't, and may include one. It's the end of a hop that was recorded, and others may end lower. In, Ga and Zn count as bonded to O, F or N within 2.65, 2.35 and 2.5 Å, and to Cl within 0.35 more. Two anions are bonded within 2.1 Å, or 2.3 with Cl. A metal's count of O leaves out an added O₂. Its bond to O is broken or made if it passes that length by 0.15 Å on both sides. Coordinates are in Å from the middle of the defect's anions, or from the O that has most of a lone hole, as are a form's distances to the chosen site and to other forms. The film's change leaves out any atom that is added or taken out, with its bonds.", "film's_making": "The film is modelled by 8 cubic, periodic and stoichiometric cells of 168 atoms, with no surface and no hydrogen of their own. A learned potential cooled each from a melt, at 10 K/ps from 1,900 to 700 K, at no pressure. r²SCAN relaxed the cells to zero pressure, though a cube keeps a shear stress of about 1 GPa, and aged them: it put a vacancy (neutral, and +2) or a proton at each O, or a hydride beside each metal atom, relaxed, undid that and relaxed again, and kept any form that was over 0.04 eV lower with no O–O or metal–metal bond. A wider search can still find lower ones. A sputtered or ALD film isn't made so, and its structure may differ.", "known_errors": "At 30 sites of ten such defects in three compositions, r²SCAN's search was repeated with up to twice the starts and other random shakes. Of their 55 forms, 51 kept their energy within 0.05 eV. The other four differed by 0.3 to 0.5 eV (20 to 35% of r²SCAN's mean gap), two each way, so a search can miss a lower form. The two that fell were among the five traps beside F or Cl, so the level (+1/−1) may well be too high, there by 0.15 eV. In cells four times as large, relaxed again in r²SCAN at the lower cutoff and with no new search, 55 formation energies moved by 0.13 eV, and 39 levels by 0.12 (root mean squares; both about 9% of that gap). Those of charged added O, of two holes and of two trapped electrons moved by up to 0.5. At the same structures, 16 r²SCAN levels differed in VASP by 0.04 eV, and 47 formation energies by 0.08 (root mean squares; 3 and 6% of that gap). From each method's conduction edge, 27 two-electron levels of added O, and of N, F or Cl in an O's place, lay on average 0.60 eV higher in r²SCAN than in the RPA with G₀W₀'s edge, and 0.42 higher in HSE06 (20 and 14% of G₀W₀'s gap). DD-PBE0's and HISS's differed from the RPA's by 2 and 4% of it (root mean squares).", "lab_check": "No energy or level of this defect in an amorphous film was compared with a measurement, so those and their trends with composition are unchecked. In crystals, the enthalpies of making ZnF₂ and GaF₃ from their metals' oxides and F₂, with O₂ given off, were compared with measured ones, at 298 K and with r²SCAN's harmonic modes. HSE06's were 2.5% off (0.05 eV for each F; a root mean square), within our bar of 0.2 eV, r²SCAN's and DD-PBE0's 3%, and HISS's 6%. In crystalline In₂O₃ and ZnO, r²SCAN's search found no form that traps further electrons. That agrees with measured films of In₂O₃ and (Mg,Zn)O, in which F is a shallow donor, though most of their F gives no carrier. HSE06's gap of amorphous InGaZnO₄ is 21% under measured ones, and DD-PBE0's and HISS's are 8 to 9% over.", "cell": {"atoms": "In24 Ga24 Zn24 O96", "side_Å": 12.93, "film's_density_g/cm³": 5.84}, "site": "cell 1, site 97 (InGa2Zn), an O that was chosen at random, apart from its cell's others, though its defect then led to a lower form of the cell", "that_O_in_the_perfect_film": {"its_metals_(and_how_many_O_each_has)": "Ga at 1.92 Å (4 O), Zn at 2.00 Å (4 O), Ga at 2.11 Å (6 O), In at 2.25 Å (6 O)", "Bader_charge_e": -1.32, "electron's_potential_energy_over_the_mean_at_O_eV": -0.17, "atoms_within_3.5_Å_of_it_xyz": "O 0.00 0.00 0.00; Ga 0.29 -1.32 1.36; Zn -0.83 1.66 0.73; Ga 1.83 -0.42 -0.96; In -1.31 -0.82 -1.63; O 1.70 -2.04 0.28; O 0.75 -1.44 -2.18; O 2.64 0.70 0.34; O -2.08 0.74 1.91; O -1.03 -2.68 -0.63; Ga 1.90 1.07 1.99; O 1.09 -0.39 2.76; O 0.92 2.53 1.46; O -3.22 -0.36 -0.80; O -1.32 0.79 -2.97; O -0.90 -2.34 2.25; O -1.86 2.92 -0.29; O 2.43 0.73 -2.39"}, "cell's_gap_eV": {"r²SCAN": 1.3, "HSE06": 2.42, "DD-PBE0": 3.36, "HISS": 3.31, "HSE06, relaxed": 2.46}, "calculated_static_permittivity_in_the_correction": 13.1, "charges": [{"charge": "+1", "starting_structures": "24", "it_is": "a fluoride ion", "its_anions": [{"atom": "F", "its_metals_(and_how_many_O_each_has)": "Ga at 2.05 Å (4 O), Zn at 2.16 Å (3 O), In at 2.33 Å (5 O)", "Bader_charge_e": -0.81}], "from_the_chosen_site_Å": 0.2, "film's_change": {"furthest_move": "O by 0.50 Å", "bonds_made": "1 Ga–O"}, "atoms_within_3.5_Å_xyz": "F 0.00 0.00 0.00; Ga 0.37 -1.63 1.19; Zn -0.83 1.80 0.85; In -1.23 -0.92 -1.76; O -0.72 -2.52 -0.37; Ga 2.24 -0.67 -1.24; O -1.98 0.64 1.85; O 2.74 0.58 0.09; Ga 1.98 0.89 1.77; O 1.14 -0.55 2.52; O 0.84 -1.49 -2.25; O 1.88 -2.13 0.13; O 1.02 2.40 1.35; O -3.09 -0.47 -0.88; O -1.19 0.71 -3.05; O -1.78 2.83 -0.42", "its_own_atoms'_wavenumbers_cm⁻¹": [334, 261, 225], "formation_energy_eV": {"r²SCAN": -1.12, "HSE06": -0.88, "DD-PBE0": -0.49, "HISS": -0.53, "HSE06, relaxed": -0.86}, "of_which_the_images'_correction_in_r²SCAN_eV": 0.1, "to_add_for_a_free_energy_eV": {"against": "1 bar of F₂ and 0.2 bar of O₂", "100 °C": -0.07, "250 °C": -0.1, "400 °C": -0.13}}, {"charge": "−1", "starting_structures": "49, of which 35 shared their charge with a band, or had no bond to hold it", "it_is": "a fluoride ion, with two electrons trapped near it", "its_anions": [{"atom": "F", "its_metals_(and_how_many_O_each_has)": "Ga at 2.01 Å (4 O), Zn at 2.09 Å (3 O), In at 2.59 Å (4 O)", "Bader_charge_e": -0.81}], "trapped_electrons": {"of_the_highest_filled_level": "In with 4 O has 20% (and gains 0.61 e), In with 5 O has 15% (and gains 0.38 e)", "closest_of_those_metals": "In–In at 2.86 Å, against 3.51 in the perfect film"}, "from_the_chosen_site_Å": 0.14, "film's_change": {"furthest_move": "O by 1.55 Å", "move_over_0.5_Å": "2 O and 1 Ga", "bonds_broken": "1 In–O", "bonds_made": "2 In–O and 1 Ga–O"}, "atoms_within_3.5_Å_xyz": "F 0.00 0.00 0.00; Ga 0.30 -1.59 1.19; Zn -0.86 1.72 0.80; In -1.36 -1.04 -1.95; O -0.62 -2.55 -0.32; O 1.89 -2.02 0.19; Ga 2.44 -0.64 -1.16; O -2.01 0.62 1.87; Ga 1.95 0.89 1.83; O 1.07 -0.54 2.55; O 2.76 0.66 0.18; O 0.96 2.38 1.40; O -3.12 -0.51 -0.87; O -1.30 0.87 -2.96; O -1.84 2.85 -0.36", "its_own_atoms'_wavenumbers_cm⁻¹": [351, 239, 209], "trapped_electrons'_Kohn–Sham_level_from_the_conduction_edge_eV": {"r²SCAN": 0.1, "HSE06": -0.36, "DD-PBE0": -1.16, "HISS": -0.75, "HSE06, relaxed": -0.56}, "formation_energy_eV": {"r²SCAN": 0.72, "HSE06": 0.58, "DD-PBE0": 0.21, "HISS": 0.4, "HSE06, relaxed": 0.53}, "of_which_the_images'_correction_in_r²SCAN_eV": 0.08, "to_add_for_a_free_energy_eV": {"against": "1 bar of F₂ and 0.2 bar of O₂", "100 °C": -0.07}}], "between_the_charges'_forms_in_r²SCAN_Å": {"+1 and −1": 0.1}, "levels_from_the_conduction_edge_eV": {"(+1/−1)": {"r²SCAN": 0.92, "HSE06": 0.73, "DD-PBE0": 0.35, "HISS": 0.46, "HSE06, relaxed": 0.7}}, "stablest_of_these_charges_at_the_conduction_edge,_before_any_hop": {"r²SCAN": "+1", "HSE06": "+1", "DD-PBE0": "+1", "HISS": "+1", "HSE06, relaxed": "+1"}, "those_methods_agree_on_it": true, "formation_energy_of_this_site's_bare_vacancy,_before_any_settling_elsewhere,_by_charge_eV": {"+2": {"r²SCAN": 3.6, "HSE06": 3.84, "DD-PBE0": 4.69, "HISS": 4.94, "HSE06, relaxed": 3.87}, "0": {"r²SCAN": 4.4, "HSE06": 4.2, "DD-PBE0": 4.28, "HISS": 4.66, "HSE06, relaxed": 4.18}}, "energy_of_filling_it_from_½F₂,_with_electrons_at_the_conduction_edge_eV": {"from charge 0 to +1": {"r²SCAN": -5.52, "HSE06": -5.08, "DD-PBE0": -4.77, "HISS": -5.19, "HSE06, relaxed": -5.04}, "from charge +2 to +1": {"r²SCAN": -4.72, "HSE06": -4.73, "DD-PBE0": -5.19, "HISS": -5.46, "HSE06, relaxed": -4.73}}, "if_it_parts_into_that_vacancy_and_a_distant_ion": {"added_ions_compared_in_this_cell": 4, "formation_energy_of_the_lowest_at_−1_eV": {"r²SCAN": -3.34, "HSE06": -3.35, "DD-PBE0": -3.8, "HISS": -4.0, "HSE06, relaxed": -3.39}, "its_sum_with_the_neutral_vacancy's_eV": {"r²SCAN": 1.07, "HSE06": 0.85, "DD-PBE0": 0.47, "HISS": 0.66, "HSE06, relaxed": 0.8}, "that_sum_over_the_searched_form_at_−1_eV": {"r²SCAN": 0.34, "HSE06": 0.27, "DD-PBE0": 0.27, "HISS": 0.26, "HSE06, relaxed": 0.26}, "level_(+1/−1)_with_that_sum,_from_the_conduction_edge_eV": {"r²SCAN": 1.09, "HSE06": 0.87, "DD-PBE0": 0.48, "HISS": 0.59, "HSE06, relaxed": 0.83}}, "notes": ["Adding this defect and undoing it lowered the cell by 0.18 eV in r²SCAN, so the search began again from the lower cell, in which the chosen O may have moved, and all values are counted from that.", "At charge −1, in r²SCAN, the highest filled level lies over the conduction edge or within 0.3 eV of it, so in a larger cell the band may take its electrons.", "In r²SCAN, HSE06, DD-PBE0, HISS and relaxed HSE06 it's a shallow donor here, unless the ion can leave its site behind, and this form at −1 is at most metastable."], "note_on_the_runs": "A run of rough relaxations has up to four, with the time of all and the steps of the longest.", "run_times": ["rough r²SCAN relaxations of a search, in our DFT code, 64 runs (168 atoms): 51 to 1,873 s each on 4 vCPUs (AMD EPYC, Intel Xeon).", "relaxations with a learned potential, and not DFT, 2 runs (168 atoms): 7 s each on one shared H100.", "r²SCAN relaxation and single point, in our DFT code, 4 runs (168 atoms): 156 to 630 s each on 8 vCPUs (AMD EPYC, Intel Xeon).", "single points in HSE06, DD-PBE0, HISS, with the search for lower states, in our DFT code, 3 runs (168 atoms): 42 to 63 s each on one H100.", "HSE06 relaxation and single point, in our DFT code, 3 runs (168 atoms): 25 to 33 s each on one H100.", "r²SCAN force constants by finite differences, in our DFT code, 3 runs (168 atoms): 266 to 556 s each on 8 vCPUs (Intel Xeon).", "the molecule F₂ in each method, with its modes, in our DFT code (2 atoms): 120 s on 8 vCPUs (AMD EPYC).", "the molecule O₂ in each method, in our DFT code (2 atoms): 231 s on 8 vCPUs (AMD EPYC).", "single points in r²SCAN, HSE06, DD-PBE0, HISS, with the search for lower states, in our DFT code (168 atoms): 137 s on one H100.", "single points in HSE06, with the search for lower states, in our DFT code (168 atoms): 43 s on one H100."]}